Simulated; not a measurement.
{"formula": "MgSiO3", "space_group": "P2_1/c", "property": "pair of antisites", "of": {"defect": "Mg and Si on each other's sites", "charge": 0}, "method": {"name": "r²SCAN supercell, relaxed in a fixed cell", "program": "dft", "known_error": "It wasn't checked against measurement; in our tests larger cells changed it by up to 0.52 eV, and may change it by more where the two atoms aren't neighbours or leave their sites."}, "notes": ["Two nearby atoms of unlike elements, from among Mg and Si, were exchanged in a supercell of 120 atoms that repeats every 10.2 Å, and all atoms were relaxed in the fixed cell.", "Only the neutral defect was calculated, though in a crystal with a gap a charged one may cost less.", "An element's sites are numbered in the order in which the structure lists them.", "The remaining notes are on the crystal's structure and ground state.", "The gap in r²SCAN is typically 20 to 30% too narrow, by our tests."], "structure": {"cell": {"a": 9.375, "b": 8.81, "c": 5.166, "beta": 103.28}, "sites": [["Mg", "4e", 0.2441, 0.0127, 0.4573], ["Mg", "4e", 0.2489, 0.6536, 0.4652], ["Si", "4e", 0.0536, 0.1629, 0.825], ["Si", "4e", 0.4567, 0.159, 0.2527], ["O", "4e", 0.1057, 0.193, 0.1543], ["O", "4e", 0.1239, 0.6604, 0.7474], ["O", "4e", 0.1344, 0.0176, 0.7447], ["O", "4e", 0.3665, 0.6604, 0.1797], ["O", "4e", 0.3769, 0.5009, 0.6979], ["O", "4e", 0.3938, 0.2185, 0.5115]], "relaxed_in": "r²SCAN", "starting_structure": "a measured one from the Crystallography Open Database"}, "values": {"energy_to_exchange_two_nearby_atoms_eV": 3.14}, "ground_state": {"method": "r²SCAN", "program": "dft", "energy_above_hull_meV_per_atom": 0, "magnetic_order": "none"}, "notes_on_the_results": {"notes": ["The cheapest pair is Mg1–Si1 (3.18 Å), whose exchange takes 3.14 eV.", "The mean distance to the atoms that were nearest to each site goes from 2.04 to 1.65 Å with Si on Mg1's site (4 O) and from 1.64 to 1.92 Å with Mg on Si1's site (4 O). The distances that shorten by 0.4 Å or more, to under 3.6 Å, are 1 O–Si from 1.99 to 1.57 Å, 2 O–Si from 3.72 to 3.25 Å and 1 O–O from 4.02 to 3.05 Å.", "The crystal's gap in r²SCAN is 5.64 eV, and the swap leaves 4.0 electrons in it, about 0.5 eV above the valence band. Further filled levels lie up to about 0.3 eV above the valence band.", "A learned potential (PET-OMat) gave DFT its first guesses, and found no other low minimum by pushing the atoms around this pair, leaving aside any in which it goes back. Also relaxed: Mg2–Si1 (3.32 Å), 0.16 eV higher; Mg2–Si1 (3.26 Å), 0.47 eV higher; Mg2–Si1 (3.31 Å), 0.48 eV higher; Mg1–Si1 (3.23 Å), 0.74 eV higher; Mg2–Si2 (3.50 Å), 0.91 eV higher; Mg1–Si2 (2.78 Å), 1.07 eV higher. Further pairs were relaxed only with that potential, which puts Mg2–Si2 (3.26 Å), Mg2–Si2 (3.21 Å), Mg1–Si1 (3.60 Å) and Mg1–Si1 (3.36 Å) higher, though it can misrank them."]}, "run_times": {"this_property": ["The learned potential PET-OMat, relaxations of a supercell with an antisite pair (120 atoms, 11 defect positions): 2.3 min on 16 vCPUs (Intel Xeon).", "r²SCAN relaxation in a fixed cell, 8 runs (120 atoms, 6 k-points, 5 steps): 31 to 43 s each on 16 vCPUs (AMD EPYC), summing to 5.2 min.", "r²SCAN single point, 16 runs: from 16 s (40 atoms, 36 k-points) to 93 s (120 atoms, 6 k-points, spin-polarised) on 16 vCPUs, summing to 15 min.", "r²SCAN single point (40 atoms, 18 k-points): 34 s on 4 vCPUs (AMD EPYC).", "Together these used 6.0 vCPU-hours.", "Its runs, timed or not, include those on the perfect crystal."]}}